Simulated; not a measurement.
{"formula": "SmRuAsO", "space_group": "P4/nmm", "property": "Bader charges", "method": {"name": "r²SCAN, with Bader's analysis of the density", "program": "our DFT code", "known_error": "In our tests on ten compounds of lanthanides with 4f in the core, our DFT code's charge on the lanthanide was 0.03 to 0.08 e higher than VASP's, and no other element's differed by more."}, "notes": ["A Bader charge is not an oxidation state: in a salt it's usually smaller, and in an alloy it also counts how the atoms share the space.", "Our own script averages the atoms' charges, and gives any maximum of the density on a bond between two like atoms of a non-metal or metalloid to those atoms.", "Electrons between the atoms, as in an electride, count as an atom's unless the density has a maximum there.", "The remaining notes are on the crystal's structure and ground state.", "Sm is calculated as trivalent, with its 4f electrons held in the core, so their moment and levels are left out. Its PAW file is pslibrary's, regenerated with an added f projector that was set by agreement with VASP."], "structure": {"origin_choice": 2, "cell": {"a": 4.062, "c": 8.245}, "sites": [["Sm", "2c", 0.25, 0.25, 0.3654], ["Ru", "2a", 0.75, 0.25, 0], ["As", "2c", 0.25, 0.25, 0.8412], ["O", "2b", 0.75, 0.25, 0.5]], "relaxed_in": "r²SCAN", "starting_structure": "a calculated one from the Materials Project"}, "values": {"mean_charges_e": {"Sm": 2.07, "Ru": -0.23, "As": -0.45, "O": -1.39}, "mean_basin_volumes_Å3": {"Sm": 16.4, "Ru": 17.9, "As": 20.8, "O": 13.0}}, "ground_state": {"method": "r²SCAN", "program": "our DFT code", "energy_above_hull_meV_per_atom": 0, "magnetic_order_without_4f_moments": "none"}, "run_times": {"this_property": ["Our DFT code, r²SCAN single point with Bader charges (8 atoms, 648 k-points): 27 s on 4 vCPUs (AMD EPYC)."]}}